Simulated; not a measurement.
{"formula": "RbH2PO4", "space_group": "P2_1/m", "property": "electric field gradients and quadrupole couplings", "method": {"name": "r²SCAN", "program": "dft", "known_error": "In our tests on 74 crystals, 83 quadrupole couplings of various elements lay typically 10% from the measured ones, and within 25% four times in five, though small ones can be far off."}, "notes": ["The gradients are for atoms at rest. Vzz is the tensor's principal value of largest size. A coupling is the size of eQVzz/h, for the isotope's tabulated quadrupole moment Q (Stone, IAEA, INDC(NDS)-0833, 2021). A site's number counts its element's sites in the structure's order.", "Our tests had no ²H. Where water or a CH₃, NH₃ or NH₄ group turns, a measured coupling is an average, and can be far smaller.", "The remaining notes are on the crystal's structure and ground state.", "The gap in r²SCAN is typically 20 to 30% too narrow, by our tests."], "caution": "Some of these results are doubtful; see the notes after them.", "structure": {"cell": {"a": 4.875, "b": 6.021, "c": 7.481, "beta": 107.49}, "sites": [["Rb", "2e", 0.2751, 0.25, 0.7444], ["H", "2a", 0, 0, 0], ["H", "2e", 0.6823, 0.25, 0.3718], ["P", "2e", 0.211, 0.25, 0.2451], ["O", "2e", 0.5015, 0.25, 0.4099], ["O", "2e", 0.9726, 0.25, 0.3341], ["O", "4f", 0.2126, 0.0401, 0.1262]], "relaxed_in": "r²SCAN", "starting_structure": "a calculated one from the Materials Project"}, "values": {"sites": {"Rb": {"Vzz_1e21_V_per_m2": 1.18, "asymmetry": 0.79, "Vzz_axis": "along b", "isotope": "87Rb", "quadrupole_coupling_size_MHz": 3.81, "highest_NQR_line_MHz": 2.1}, "H1": {"Vzz_1e21_V_per_m2": 0.45, "asymmetry": 0.41, "isotope": "2H", "quadrupole_coupling_size_MHz": 0.031, "highest_NQR_line_MHz": 0.026}, "H2": {"Vzz_1e21_V_per_m2": 2.54, "asymmetry": 0.1, "isotope": "2H", "quadrupole_coupling_size_MHz": 0.175, "highest_NQR_line_MHz": 0.136}, "P": {"Vzz_1e21_V_per_m2": -2.32, "asymmetry": 0.94}, "O1": {"Vzz_1e21_V_per_m2": 11.4, "asymmetry": 0.81, "isotope": "17O", "quadrupole_coupling_size_MHz": 7.09, "highest_NQR_line_MHz": 1.93}, "O2": {"Vzz_1e21_V_per_m2": 8.91, "asymmetry": 0.12, "isotope": "17O", "quadrupole_coupling_size_MHz": 5.52, "highest_NQR_line_MHz": 1.65}, "O3": {"Vzz_1e21_V_per_m2": 9.15, "asymmetry": 0.63, "isotope": "17O", "quadrupole_coupling_size_MHz": 5.66, "highest_NQR_line_MHz": 1.59}}}, "ground_state": {"method": "r²SCAN", "program": "dft", "energy_above_hull_meV_per_atom": 12, "magnetic_order": "none"}, "notes_on_the_results": {"notes": ["Where the asymmetry is near 1, Vzz's sign and axis say little.", "The remaining notes are on the crystal's structure and ground state.", "The crystal lies 12 meV per atom above another structure of this formula, one from the Materials Project in space group Fdd2."]}, "run_times": {"this_property": ["r²SCAN single point with electric field gradients (16 atoms, 180 k-points): 5 s on 16 vCPUs (AMD EPYC)."]}}